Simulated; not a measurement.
{"formula": "K2AgPbF6", "space_group": "P2_1/c", "property": "relaxed structure and formation energy", "method": {"name": "r²SCAN", "program": "dft", "known_error": "On oxides and halides in our tests, it missed measured formation enthalpies by 0.07 eV per atom and volumes by 1% on average. Its competing phases and elements may have used any of our builds. Put on one zero, their energies agreed within 0.13 meV per atom in nine of ten, but about one magnetic run in fifty ended in another state."}, "notes": ["A learned potential took the relaxation's first steps, and DFT finished it. No distortion of lower symmetry was looked for, except any that an order of spins or orbitals brings, so the crystal may be unstable against one.", "The values with spin–orbit coupling rest on a further run, with no atom moved. All the others leave it out. In our tests on four compounds of Pb, formation energies lay 0.12 eV per atom below measured enthalpies on average without the coupling, and 0.03 below with it.", "The hull is built from a list of measured and predicted phases of these elements, in the same method. Most of those were relaxed by a learned potential and then loosely by DFT, which in a few left the potential's cell as it was.", "In our tests the cohesive energies of 22 transition metals missed by 0.4 eV per atom on average, and a compound carries its elements' errors in proportion.", "Without spin–orbit coupling, which lowers free atoms of Tl, Pb, Bi and Po, the cohesive energy is too high.", "The states at the Fermi level are averaged over about 0.1 eV.", "A label such as F1 counts that element's sites, in the structure's order.", "The formation energy is relative to bcc K, fcc Ag, fcc Pb and F₂ molecules.", "Our list of phases has no other structure of this formula, so none was compared."], "caution": "Some of these results are doubtful; see the notes after them.", "values": {"formation_energy_eV_per_atom": -2.356, "energy_above_hull_meV_per_atom": 48, "cohesive_energy_eV_per_atom": 3.62, "band_gap_eV": 0.0, "states_at_fermi_level_per_eV_per_atom": 0.18, "unenhanced_sommerfeld_coefficient_mJ_per_K2_per_mol_of_atoms": 0.43, "density_g_per_cm3": 4.8, "volume_Å3_per_atom": 17.55, "magnetic_order": "none", "formation_energy_with_spin_orbit_eV_per_atom": -2.322, "band_gap_with_spin_orbit_eV": 0.0, "states_at_fermi_level_with_spin_orbit_per_eV_per_atom": 0.18, "dimensions_of_bonding": 3, "is_polar": false, "nearest_neighbours_Å": {"Ag–F": 2.29, "Pb–F": 2.3, "K–F": 2.67}, "neighbours": {"K": "8 F at 2.67 to 3.19 Å [1 more F at 3.63 Å]", "Ag": "6 F (2 at 2.29 and 4 at 2.31 Å) [AgF₆ octahedron, angles 87 to 93°]", "Pb": "6 F (2 at 2.30 and 4 at 2.31 Å) [PbF₆ octahedron]", "F1": "1 Pb at 2.31 Å, 1 Ag at 2.31 Å (Pb–F–Ag 150°) and 3 K (1 at 2.70, 1 at 2.92 and 1 at 3.10 Å)", "F2": "1 Pb at 2.31 Å, 1 Ag at 2.31 Å (Pb–F–Ag 150°) and 3 K (1 at 2.68, 1 at 2.90 and 1 at 3.19 Å)", "F3": "1 Ag at 2.29 Å, 1 Pb at 2.30 Å (Ag–F–Pb 148°) and 2 K at 2.67 and 2.72 Å"}, "shortest_distances_of_other_pairs_Å": {"K–Ag": 3.62, "K–Pb": 3.63}, "lowest_mixture_of_other_formulas": [{"formula": "K3PbF7", "space_group": "I4_1/a", "share_of_atoms": 0.66, "formation_energy_eV_per_atom": -2.704, "structure_is_by_analogy": true}, {"formula": "KAg4F4", "space_group": "I4/m", "share_of_atoms": 0.18, "formation_energy_eV_per_atom": -1.479, "structure_is_from": "our own calculations"}, {"formula": "PbF2", "space_group": "Fm-3m", "share_of_atoms": 0.12, "formation_energy_eV_per_atom": -2.557, "structure_is_from": "the Materials Project"}, {"formula": "AgF", "space_group": "P6_3/mmc", "share_of_atoms": 0.04, "formation_energy_eV_per_atom": -1.159, "structure_is_from": "our own calculations"}], "energy_above_that_mixture_meV_per_atom": 48}, "structure": {"cell": {"a": 6.2, "b": 6.414, "c": 10.718, "beta": 124.56}, "sites": [["K", "4e", 0.2323, 0.052, 0.7485], ["Ag", "2a", 0, 0, 0], ["Pb", "2d", 0.5, 0, 0.5], ["F", "4e", 0.1559, 0.2062, 0.4516], ["F", "4e", 0.2434, 0.7089, 0.448], ["F", "4e", 0.3435, 0.0371, 0.2483]], "relaxed_in": "r²SCAN", "before_relaxation": {"source": "a calculated one from the Alexandria database", "space_group": "P2_1/c", "cell": {"a": 6.308, "b": 6.495, "c": 10.944, "beta": 124.56}, "sites": [["K", "4e", 0.2342, 0.0485, 0.7484], ["Ag", "2a", 0, 0, 0], ["Pb", "2d", 0.5, 0, 0.5], ["F", "4e", 0.1579, 0.2064, 0.4523], ["F", "4e", 0.2437, 0.7096, 0.448], ["F", "4e", 0.3451, 0.0372, 0.2505]]}}, "notes_on_the_results": {"notes": ["Through its 6 F, Ag shares corners with 6 Pb. Through its 6 F, Pb shares corners with 6 Ag. That count leaves out K.", "The AgF in the mixture lies 20 meV per atom below a measured form, which is in space group Fm-3m (COD 9008598).", "No lower state came from starting with parallel or opposed spins.", "Its electrons could fill whole bands, but these overlap the next by at least 1.08 eV.", "In our runs, under 1% of the halogen-rich crystals that began from a measured structure were metals without moments. So the real crystal may distort, split its valences or take moments, and have a gap, though HSE06 seldom opened one in such a metal's own structure."]}, "run_times": {"relaxation_and_ground_state": ["The learned potential PET-MAD, first guess at the structure, which DFT may not use (20 atoms): 15 s on 4 vCPUs (AMD EPYC).", "r²SCAN single point, 4 runs (20 atoms): from 19 s (72 k-points, light settings) to 47 s (36 k-points, spin-polarised) on 4 vCPUs (Intel Xeon), summing to 2.0 min.", "r²SCAN single point, 9 runs: from 7 s (20 atoms, 60 k-points, spin-polarised, light settings) to 59 s (40 atoms, 36 k-points, spin-polarised, light settings) on 16 vCPUs, summing to 3.8 min.", "r²SCAN relaxation (20 atoms, 120 k-points, 4 steps): 36 s on 16 vCPUs (Intel Xeon).", "r²SCAN single point with band energies (20 atoms, 140 k-points, bands at 192 k-points): 50 s on 16 vCPUs (Intel Xeon).", "r²SCAN single point with density of states (20 atoms, 60 k-points, 480-point k-mesh for the density of states): 10 s on 16 vCPUs (AMD EPYC).", "r²SCAN+SOC single point with density of states (20 atoms, 60 k-points, 480-point k-mesh for the density of states): 35 s on 16 vCPUs (AMD EPYC).", "Together these used 1.7 vCPU-hours."]}}